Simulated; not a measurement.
{"material": "amorphous Si₀.₈Hf₀.₂O₁.₇₁N₀.₁₉ on GaN", "family": "amorphous insulators on GaN and silicon carbide", "design": {"channel": "GaN", "host": "Si", "guest": "Hf", "share": 0.2, "nitrogen": 0.1}, "what": "one periodic stack of amorphous Si₀.₈Hf₀.₂O₁.₇₁N₀.₁₉ and GaN(0001), with two interfaces", "formula": "Ga120Hf8H18N128O77Si32", "method": "Quenched from the melt with the learned potential PET-MAD, and partly relaxed in r²SCAN with the channel's inner planes held. The barriers use this stack's line-up, HSE06 edges for the channel, and dielectric-dependent PBE0 edges for the vibrating glass. The channel is two mirrored halves, whose backs are capped with hydrogen and face each other across a gap.", "check_against_measurements": {"summary": "Barriers for holes were compared with 18 photoemission values from three groups, mostly of simple oxides on GaN. A change of insulator within one group's values was 0.63 eV off, against 1.03 eV for predicting no change, but among the metal oxides alone it was hardly better than predicting no change. Barriers for electrons failed the same check (1.6 eV off, no better than no change), and oxynitrides, the interface's own dipole and the other properties are unchecked.", "properties": {"barrier for holes": {"bar": "missed, with an error in a change of 0.63 eV, where 0.5 was allowed and predicting no change gives 1.03", "least_change_taken_as_resolved": "0.65 eV"}}, "failed": {"barrier for electrons": "an error in a change of 1.63 eV, against a bar of 0.50 and 1.60 for predicting no change"}}, "known_limit": "Against 12 measured cases on GaN and SiC, ten of this method's conduction edges were within about 0.8 eV, as often high as low. MgO's was about 3 eV too low, and that of an oxide of Al and Ti 1.5 eV too high. So a change in the barrier for electrons between insulators was no better than predicting none.", "caveats": ["By our own rule, a cell is partly crystallised if its cations' strongest Bragg peak is over half a perfect crystal's. Glassy ones have 0.15 to 0.4 of it, and some lie between.", "The hybrid's gaps of these glasses can miss those of real films by about 2 eV either way. Silica's is 9.9 eV against a measured 8.9 (Afanas'ev and Stesmans, 2000), and MgO's barriers on GaN are 2.3 eV for holes and 0.1 for electrons, against a measured 1.2 and 2.8 (Supardan and colleagues, 2019)."], "against_photoemission": "This very pair wasn't compared. In the check's SiO₂ on GaN, the barrier for holes is within 0.1 eV of the median of 2 series of measurements (whose values span 1.2 eV). Nitrogen moves the valence edge, and this design may miss by another amount.", "quench_ps": 13.8, "partly_crystallised": false, "strongest_bragg_peak_of_the_cations": 0.208, "barriers_ev": {"electrons": 3.16, "holes": 1.243}, "r2scan_gap_at_one_k_point_ev": 1.666, "largest_force_left_ev_angstrom": 0.09, "structure_from_learned_potential": {"lattice_angstrom": [[9.567, 5.524, 0.0], [-9.567, 5.524, 0.0], [0.0, 0.0, 47.133]], "sites_fractional": [["Ga", 0.9957, 0.4984, 0.597], ["Ga", 0.1571, 0.8238, 0.597], ["Ga", 0.0159, 0.0038, 0.5934], ["Ga", 0.1658, 0.3313, 0.5922], ["Ga", 0.3308, 0.6666, 0.595], ["Ga", 0.3188, 0.1494, 0.594], ["Ga", 0.4974, 0.4888, 0.5953], ["Ga", 0.6725, 0.8351, 0.5948], ["Ga", 0.5037, 0.9925, 0.5975], ["Ga", 0.6598, 0.3239, 0.5936], ["Ga", 0.8237, 0.6574, 0.5936], ["Ga", 0.836, 0.1651, 0.5925], ["N", 0.1606, 0.6605, 0.5814], ["N", 0.3336, 0.9874, 0.5835], ["N", 0.1688, 0.1673, 0.5781], ["N", 0.3354, 0.5, 0.5826], ["N", 0.5029, 0.8296, 0.5817], ["N", 0.4898, 0.3177, 0.5812], ["N", 0.661, 0.6625, 0.5822], ["N", 0.8444, 0.0019, 0.5815], ["N", 0.6643, 0.1573, 0.5808], ["N", 0.8273, 0.4943, 0.5808], ["N", 0.9926, 0.8269, 0.5817], ["N", 0.9985, 0.3352, 0.5814], ["Ga", 0.1653, 0.6656, 0.5405], ["Ga", 0.334, 0.9977, 0.541], ["Ga", 0.167, 0.1665, 0.5382], ["Ga", 0.3344, 0.501, 0.5404], ["Ga", 0.5003, 0.8334, 0.5405], ["Ga", 0.4984, 0.3309, 0.54], ["Ga", 0.6658, 0.6663, 0.5402], ["Ga", 0.8352, 0.0004, 0.5399], ["Ga", 0.6654, 0.1647, 0.5399], ["Ga", 0.8333, 0.4992, 0.5399], ["Ga", 0.9994, 0.8325, 0.5401], ["Ga", 0.9995, 0.3346, 0.5399], ["N", 0.0, 0.5, 0.5266], ["N", 0.1667, 0.8333, 0.5266], ["N", 0.0, 0.0, 0.5266], ["N", 0.1667, 0.3333, 0.5266], ["N", 0.3333, 0.6667, 0.5266], ["N", 0.3333, 0.1667, 0.5266], ["N", 0.5, 0.5, 0.5266], ["N", 0.6667, 0.8333, 0.5266], ["N", 0.5, 0.0, 0.5266], ["N", 0.6667, 0.3333, 0.5266], ["N", 0.8333, 0.6667, 0.5266], ["N", 0.8333, 0.1667, 0.5266], ["Ga", 0.0, 0.5, 0.4851], ["Ga", 0.1667, 0.8333, 0.4851], ["Ga", 0.0, 0.0, 0.4851], ["Ga", 0.1667, 0.3333, 0.4851], ["Ga", 0.3333, 0.6667, 0.4851], ["Ga", 0.3333, 0.1667, 0.4851], ["Ga", 0.5, 0.5, 0.4851], ["Ga", 0.6667, 0.8333, 0.4851], ["Ga", 0.5, 0.0, 0.4851], ["Ga", 0.6667, 0.3333, 0.4851], ["Ga", 0.8333, 0.6667, 0.4851], ["Ga", 0.8333, 0.1667, 0.4851], ["N", 0.1667, 0.6667, 0.4715], ["N", 0.3333, 1.0, 0.4715], ["N", 0.1667, 0.1667, 0.4715], ["N", 0.3333, 0.5, 0.4715], ["N", 0.5, 0.8333, 0.4715], ["N", 0.5, 0.3333, 0.4715], ["N", 0.6667, 0.6667, 0.4715], ["N", 0.8333, 1.0, 0.4715], ["N", 0.6667, 0.1667, 0.4715], ["N", 0.8333, 0.5, 0.4715], ["N", 0.0, 0.8333, 0.4715], ["N", 1.0, 0.3333, 0.4715], ["Ga", 0.1667, 0.6667, 0.43], ["Ga", 0.3333, 1.0, 0.43], ["Ga", 0.1667, 0.1667, 0.43], ["Ga", 0.3333, 0.5, 0.43], ["Ga", 0.5, 0.8333, 0.43], ["Ga", 0.5, 0.3333, 0.43], ["Ga", 0.6667, 0.6667, 0.43], ["Ga", 0.8333, 1.0, 0.43], ["Ga", 0.6667, 0.1667, 0.43], ["Ga", 0.8333, 0.5, 0.43], ["Ga", 0.0, 0.8333, 0.43], ["Ga", 1.0, 0.3333, 0.43], ["N", 0.0, 0.5, 0.4164], ["N", 0.1667, 0.8333, 0.4164], ["N", 0.0, 0.0, 0.4164], ["N", 0.1667, 0.3333, 0.4164], ["N", 0.3333, 0.6667, 0.4164], ["N", 0.3333, 0.1667, 0.4164], ["N", 0.5, 0.5, 0.4164], ["N", 0.6667, 0.8333, 0.4164], ["N", 0.5, 0.0, 0.4164], ["N", 0.6667, 0.3333, 0.4164], ["N", 0.8333, 0.6667, 0.4164], ["N", 0.8333, 0.1667, 0.4164], ["Ga", 0.0, 0.5, 0.3749], ["Ga", 0.1667, 0.8333, 0.3749], ["Ga", 0.0, 0.0, 0.3749], ["Ga", 0.1667, 0.3333, 0.3749], ["Ga", 0.3333, 0.6667, 0.3749], ["Ga", 0.3333, 0.1667, 0.3749], ["Ga", 0.5, 0.5, 0.3749], ["Ga", 0.6667, 0.8333, 0.3749], ["Ga", 0.5, 0.0, 0.3749], ["Ga", 0.6667, 0.3333, 0.3749], ["Ga", 0.8333, 0.6667, 0.3749], ["Ga", 0.8333, 0.1667, 0.3749], ["N", 0.1667, 0.6667, 0.3613], ["N", 0.3333, 1.0, 0.3613], ["N", 0.1667, 0.1667, 0.3613], ["N", 0.3333, 0.5, 0.3613], ["N", 0.5, 0.8333, 0.3613], ["N", 0.5, 0.3333, 0.3613], ["N", 0.6667, 0.6667, 0.3613], ["N", 0.8333, 1.0, 0.3613], ["N", 0.6667, 0.1667, 0.3613], ["N", 0.8333, 0.5, 0.3613], ["N", 0.0, 0.8333, 0.3613], ["N", 1.0, 0.3333, 0.3613], ["H", 0.3333, 1.0, 0.3396], ["H", 0.1667, 0.1667, 0.3396], ["H", 0.3333, 0.5, 0.3396], ["H", 0.5, 0.8333, 0.3396], ["H", 0.6667, 0.6667, 0.3396], ["H", 0.6667, 0.1667, 0.3396], ["H", 0.8333, 0.5, 0.3396], ["H", 0.0, 0.8333, 0.3396], ["H", 1.0, 0.3333, 0.3396], ["Ga", 0.9915, 0.508, 0.0012], ["Ga", 0.1661, 0.8399, 0.0014], ["Ga", 0.986, 0.9889, 0.9992], ["Ga", 0.1671, 0.3552, 0.9997], ["Ga", 0.3232, 0.664, 0.9979], ["Ga", 0.3344, 0.1756, 0.9979], ["Ga", 0.5016, 0.5074, 0.0012], ["Ga", 0.666, 0.8364, 0.9998], ["Ga", 0.4856, 0.9846, 0.0006], ["Ga", 0.6629, 0.3348, 0.9969], ["Ga", 0.8435, 0.6934, 0.9978], ["Ga", 0.835, 0.1714, 0.0038], ["N", 0.1642, 0.6722, 0.0137], ["N", 0.3323, 0.0092, 0.013], ["N", 0.1599, 0.1725, 0.0088], ["N", 0.3356, 0.5047, 0.0156], ["N", 0.496, 0.826, 0.0139], ["N", 0.4987, 0.3374, 0.0127], ["N", 0.6701, 0.6735, 0.0131], ["N", 0.8296, 0.0, 0.0152], ["N", 0.6581, 0.1619, 0.0122], ["N", 0.8237, 0.5084, 0.0119], ["N", 0.0082, 0.8401, 0.017], ["N", 0.9987, 0.3437, 0.0145], ["Ga", 0.1672, 0.6675, 0.055], ["Ga", 0.333, 0.0015, 0.0549], ["Ga", 0.1656, 0.1672, 0.0534], ["Ga", 0.334, 0.5009, 0.0557], ["Ga", 0.4995, 0.8314, 0.055], ["Ga", 0.5001, 0.3338, 0.0544], ["Ga", 0.668, 0.6679, 0.0546], ["Ga", 0.8328, 0.9987, 0.0557], ["Ga", 0.6646, 0.1661, 0.0545], ["Ga", 0.8312, 0.5015, 0.0539], ["Ga", 0.0007, 0.8332, 0.0566], ["Ga", 0.001, 0.3354, 0.0557], ["N", 0.0, 0.5, 0.0687], ["N", 0.1667, 0.8333, 0.0687], ["N", 0.0, 0.0, 0.0687], ["N", 0.1667, 0.3333, 0.0687], ["N", 0.3333, 0.6667, 0.0687], ["N", 0.3333, 0.1667, 0.0687], ["N", 0.5, 0.5, 0.0687], ["N", 0.6667, 0.8333, 0.0687], ["N", 0.5, 0.0, 0.0687], ["N", 0.6667, 0.3333, 0.0687], ["N", 0.8333, 0.6667, 0.0687], ["N", 0.8333, 0.1667, 0.0687], ["Ga", 0.0, 0.5, 0.1102], ["Ga", 0.1667, 0.8333, 0.1102], ["Ga", 0.0, 0.0, 0.1102], ["Ga", 0.1667, 0.3333, 0.1102], ["Ga", 0.3333, 0.6667, 0.1102], ["Ga", 0.3333, 0.1667, 0.1102], ["Ga", 0.5, 0.5, 0.1102], ["Ga", 0.6667, 0.8333, 0.1102], ["Ga", 0.5, 0.0, 0.1102], ["Ga", 0.6667, 0.3333, 0.1102], ["Ga", 0.8333, 0.6667, 0.1102], ["Ga", 0.8333, 0.1667, 0.1102], ["N", 0.1667, 0.6667, 0.1238], ["N", 0.3333, 1.0, 0.1238], ["N", 0.1667, 0.1667, 0.1238], ["N", 0.3333, 0.5, 0.1238], ["N", 0.5, 0.8333, 0.1238], ["N", 0.5, 0.3333, 0.1238], ["N", 0.6667, 0.6667, 0.1238], ["N", 0.8333, 1.0, 0.1238], ["N", 0.6667, 0.1667, 0.1238], ["N", 0.8333, 0.5, 0.1238], ["N", 0.0, 0.8333, 0.1238], ["N", 1.0, 0.3333, 0.1238], ["Ga", 0.1667, 0.6667, 0.1653], ["Ga", 0.3333, 1.0, 0.1653], ["Ga", 0.1667, 0.1667, 0.1653], ["Ga", 0.3333, 0.5, 0.1653], ["Ga", 0.5, 0.8333, 0.1653], ["Ga", 0.5, 0.3333, 0.1653], ["Ga", 0.6667, 0.6667, 0.1653], ["Ga", 0.8333, 1.0, 0.1653], ["Ga", 0.6667, 0.1667, 0.1653], ["Ga", 0.8333, 0.5, 0.1653], ["Ga", 0.0, 0.8333, 0.1653], ["Ga", 1.0, 0.3333, 0.1653], ["N", 0.0, 0.5, 0.1789], ["N", 0.1667, 0.8333, 0.1789], ["N", 0.0, 0.0, 0.1789], ["N", 0.1667, 0.3333, 0.1789], ["N", 0.3333, 0.6667, 0.1789], ["N", 0.3333, 0.1667, 0.1789], ["N", 0.5, 0.5, 0.1789], ["N", 0.6667, 0.8333, 0.1789], ["N", 0.5, 0.0, 0.1789], ["N", 0.6667, 0.3333, 0.1789], ["N", 0.8333, 0.6667, 0.1789], ["N", 0.8333, 0.1667, 0.1789], ["Ga", 0.0, 0.5, 0.2204], ["Ga", 0.1667, 0.8333, 0.2204], ["Ga", 0.0, 0.0, 0.2204], ["Ga", 0.1667, 0.3333, 0.2204], ["Ga", 0.3333, 0.6667, 0.2204], ["Ga", 0.3333, 0.1667, 0.2204], ["Ga", 0.5, 0.5, 0.2204], ["Ga", 0.6667, 0.8333, 0.2204], ["Ga", 0.5, 0.0, 0.2204], ["Ga", 0.6667, 0.3333, 0.2204], ["Ga", 0.8333, 0.6667, 0.2204], ["Ga", 0.8333, 0.1667, 0.2204], ["N", 0.1667, 0.6667, 0.234], ["N", 0.3333, 1.0, 0.234], ["N", 0.1667, 0.1667, 0.234], ["N", 0.3333, 0.5, 0.234], ["N", 0.5, 0.8333, 0.234], ["N", 0.5, 0.3333, 0.234], ["N", 0.6667, 0.6667, 0.234], ["N", 0.8333, 1.0, 0.234], ["N", 0.6667, 0.1667, 0.234], ["N", 0.8333, 0.5, 0.234], ["N", 0.0, 0.8333, 0.234], ["N", 1.0, 0.3333, 0.234], ["H", 0.3333, 1.0, 0.2556], ["H", 0.1667, 0.1667, 0.2556], ["H", 0.3333, 0.5, 0.2556], ["H", 0.5, 0.8333, 0.2556], ["H", 0.6667, 0.6667, 0.2556], ["H", 0.6667, 0.1667, 0.2556], ["H", 0.8333, 0.5, 0.2556], ["H", 0.0, 0.8333, 0.2556], ["H", 1.0, 0.3333, 0.2556], ["Si", 0.9471, 0.6287, 0.6479], ["N", 0.8945, 0.4984, 0.7165], ["O", 0.3672, 0.9777, 0.9218], ["O", 0.4249, 0.7013, 0.6896], ["Si", 0.6908, 0.9995, 0.6471], ["O", 0.1402, 0.7286, 0.8373], ["O", 0.6334, 0.4288, 0.8541], ["O", 0.8753, 0.1637, 0.9666], ["O", 0.6585, 0.8788, 0.9603], ["O", 0.9833, 0.4904, 0.8718], ["O", 0.7028, 0.9982, 0.6808], ["Hf", 0.4882, 0.1225, 0.7455], ["N", 0.2677, 0.7803, 0.7835], ["N", 0.2292, 0.5201, 0.9654], ["Si", 0.7571, 0.0435, 0.9483], ["O", 0.6244, 0.2539, 0.8923], ["Hf", 0.9685, 0.8344, 0.705], ["O", 0.3138, 0.699, 0.632], ["Si", 0.4331, 0.5599, 0.6855], ["O", 0.8324, 0.0066, 0.9224], ["O", 0.5389, 0.9745, 0.6369], ["O", 0.3843, 0.5317, 0.808], ["O", 0.1034, 0.335, 0.8724], ["Hf", 0.4765, 0.8201, 0.7626], ["O", 0.541, 0.0217, 0.7795], ["Si", 0.2606, 0.1998, 0.9347], ["N", 0.9446, 0.476, 0.6373], ["O", 0.8886, 0.1317, 0.7209], ["O", 0.4946, 0.5437, 0.9632], ["O", 0.666, 0.2939, 0.6315], ["Si", 0.7457, 0.3716, 0.7007], ["O", 0.1344, 0.2707, 0.6279], ["Si", 0.7555, 0.9793, 0.7121], ["O", 0.7983, 0.292, 0.6792], ["Si", 0.0264, 0.5629, 0.8403], ["Si", 0.9376, 0.6, 0.7463], ["O", 0.6699, 0.4338, 0.6801], ["O", 0.8878, 0.3144, 0.7891], ["O", 0.0145, 0.2131, 0.8225], ["Si", 0.1962, 0.7903, 0.7533], ["O", 0.1595, 0.97, 0.8703], ["O", 0.1529, 0.6518, 0.6877], ["O", 0.0818, 0.4032, 0.7127], ["Si", 0.0222, 0.9033, 0.944], ["O", 0.15, 0.3855, 0.7786], ["O", 0.3825, 0.7474, 0.8328], ["Si", 0.4813, 0.6889, 0.8207], ["O", 0.8953, 0.7731, 0.8594], ["O", 0.8501, 0.2072, 0.8873], ["O", 0.3192, 0.1873, 0.9037], ["Si", 0.3315, 0.3151, 0.7326], ["O", 0.3143, 0.9647, 0.6638], ["Hf", 0.3299, 0.7869, 0.667], ["O", 0.64, 0.072, 0.9356], ["O", 0.8176, 0.5277, 0.769], ["Si", 0.9962, 0.9079, 0.8782], ["O", 0.7915, 0.6112, 0.635], ["Si", 0.2859, 0.806, 0.8188], ["Si", 0.1096, 0.5405, 0.9438], ["Si", 0.0352, 0.3454, 0.8032], ["O", 0.8157, 0.8718, 0.7107], ["O", 0.1043, 0.0763, 0.9418], ["O", 0.3638, 0.1859, 0.9574], ["O", 0.2745, 0.3514, 0.934], ["Si", 0.0704, 0.199, 0.8536], ["O", 0.3737, 0.9783, 0.8218], ["Si", 0.5172, 0.1005, 0.8074], ["O", 0.9875, 0.5323, 0.9631], ["O", 0.8119, 0.1662, 0.6342], ["O", 0.0773, 0.7532, 0.6321], ["O", 0.2211, 0.2113, 0.8512], ["Si", 0.9917, 0.365, 0.8883], ["O", 0.1471, 0.8684, 0.9576], ["Si", 0.045, 0.2424, 0.7109], ["O", 0.2947, 0.2106, 0.6622], ["Si", 0.2067, 0.2937, 0.658], ["O", 0.1622, 0.2297, 0.7288], ["O", 0.0944, 0.9768, 0.68], ["O", 0.4072, 0.4485, 0.711], ["O", 0.1073, 0.6099, 0.7441], ["O", 0.5333, 0.2292, 0.7839], ["O", 0.3747, 0.1959, 0.7304], ["Hf", 0.7584, 0.3765, 0.8], ["O", 0.5915, 0.6142, 0.6733], ["Hf", 0.6151, 0.7817, 0.9181], ["O", 0.5816, 0.678, 0.844], ["O", 0.6472, 0.2545, 0.7234], ["Hf", 0.6998, 0.6245, 0.8639], ["N", 0.6444, 0.2117, 0.8302], ["O", 0.0683, 0.2211, 0.6781], ["O", 0.6253, 0.9287, 0.7334], ["Si", 0.28, 0.1322, 0.8708], ["O", 0.676, 0.66, 0.9033], ["N", 0.8964, 0.8445, 0.9684], ["Si", 0.0647, 0.5363, 0.7111], ["O", 0.1786, 0.029, 0.6235], ["O", 0.196, 0.6951, 0.9287], ["Hf", 0.538, 0.1733, 0.9291], ["Si", 0.3199, 0.4824, 0.7766], ["O", 0.8797, 0.5274, 0.8258], ["O", 0.57, 0.7919, 0.7948], ["Si", 0.8214, 0.0465, 0.889], ["Si", 0.8074, 0.3133, 0.6454], ["O", 0.4226, 0.1674, 0.8568], ["O", 0.0438, 0.4186, 0.9199], ["N", 0.0371, 0.7829, 0.7432], ["N", 0.9573, 0.0434, 0.8714], ["O", 0.9816, 0.8544, 0.9112], ["Si", 0.6403, 0.5207, 0.6554], ["O", 0.0916, 0.4817, 0.8232], ["O", 0.4178, 0.6351, 0.921], ["O", 0.3717, 0.3793, 0.7641], ["O", 0.6648, 0.9123, 0.8843], ["O", 0.5244, 0.4471, 0.6314], ["Si", 0.2244, 0.0405, 0.658], ["Si", 0.358, 0.5128, 0.9452], ["O", 0.3684, 0.8534, 0.9699], ["O", 0.3096, 0.4593, 0.6633], ["O", 0.9267, 0.684, 0.6785], ["O", 0.3703, 0.6145, 0.7554], ["Si", 0.2773, 0.8506, 0.9423], ["Si", 0.5901, 0.2659, 0.8594], ["O", 0.6432, 0.3049, 0.9591], ["O", 0.7215, 0.8873, 0.6321], ["O", 0.3383, 0.904, 0.7354]]}, "structure_after_r2scan": {"lattice_angstrom": [[9.567, 5.524, 0.0], [-9.567, 5.524, 0.0], [0.0, 0.0, 47.133]], "sites_fractional": [["Ga", 0.999, 0.5, 0.5974], ["Ga", 0.1646, 0.8298, 0.5979], ["Ga", 0.0008, 0.9974, 0.589], ["Ga", 0.171, 0.3293, 0.5937], ["Ga", 0.3323, 0.6669, 0.5965], ["Ga", 0.3212, 0.1508, 0.597], ["Ga", 0.4977, 0.4884, 0.5967], ["Ga", 0.67, 0.8328, 0.5949], ["Ga", 0.506, 0.9936, 0.5972], ["Ga", 0.6608, 0.3248, 0.5945], ["Ga", 0.8254, 0.6569, 0.5946], ["Ga", 0.835, 0.1663, 0.5925], ["N", 0.1636, 0.6624, 0.5821], ["N", 0.3365, 0.9896, 0.5829], ["N", 0.1657, 0.1599, 0.5792], ["N", 0.3372, 0.5009, 0.5828], ["N", 0.5025, 0.8287, 0.5817], ["N", 0.4902, 0.3186, 0.5821], ["N", 0.6633, 0.6622, 0.5825], ["N", 0.8362, 0.0012, 0.5801], ["N", 0.6659, 0.16, 0.5806], ["N", 0.8294, 0.4946, 0.5812], ["N", 0.995, 0.8268, 0.5824], ["N", 0.0036, 0.3341, 0.5827], ["Ga", 0.1663, 0.666, 0.541], ["Ga", 0.3344, 0.9983, 0.5413], ["Ga", 0.1682, 0.1668, 0.5387], ["Ga", 0.3351, 0.5018, 0.5409], ["Ga", 0.4997, 0.8331, 0.5406], ["Ga", 0.4982, 0.3307, 0.5407], ["Ga", 0.6658, 0.6659, 0.5406], ["Ga", 0.8328, 0.0002, 0.5388], ["Ga", 0.6651, 0.1652, 0.5399], ["Ga", 0.8332, 0.499, 0.5402], ["Ga", 1.0, 0.8311, 0.5399], ["Ga", 0.0011, 0.3348, 0.5405], ["N", 0.0, 0.5, 0.5266], ["N", 0.1667, 0.8333, 0.5266], ["N", 0.0, 0.0, 0.5266], ["N", 0.1667, 0.3333, 0.5266], ["N", 0.3333, 0.6667, 0.5266], ["N", 0.3333, 0.1667, 0.5266], ["N", 0.5, 0.5, 0.5266], ["N", 0.6667, 0.8333, 0.5266], ["N", 0.5, 0.0, 0.5266], ["N", 0.6667, 0.3333, 0.5266], ["N", 0.8333, 0.6667, 0.5266], ["N", 0.8333, 0.1667, 0.5266], ["Ga", 0.0, 0.5, 0.4851], ["Ga", 0.1667, 0.8333, 0.4851], ["Ga", 0.0, 0.0, 0.4851], ["Ga", 0.1667, 0.3333, 0.4851], ["Ga", 0.3333, 0.6667, 0.4851], ["Ga", 0.3333, 0.1667, 0.4851], ["Ga", 0.5, 0.5, 0.4851], ["Ga", 0.6667, 0.8333, 0.4851], ["Ga", 0.5, 0.0, 0.4851], ["Ga", 0.6667, 0.3333, 0.4851], ["Ga", 0.8333, 0.6667, 0.4851], ["Ga", 0.8333, 0.1667, 0.4851], ["N", 0.1667, 0.6667, 0.4715], ["N", 0.3333, 1.0, 0.4715], ["N", 0.1667, 0.1667, 0.4715], ["N", 0.3333, 0.5, 0.4715], ["N", 0.5, 0.8333, 0.4715], ["N", 0.5, 0.3333, 0.4715], ["N", 0.6667, 0.6667, 0.4715], ["N", 0.8333, 1.0, 0.4715], ["N", 0.6667, 0.1667, 0.4715], ["N", 0.8333, 0.5, 0.4715], ["N", 0.0, 0.8333, 0.4715], ["N", 1.0, 0.3333, 0.4715], ["Ga", 0.1667, 0.6667, 0.43], ["Ga", 0.3333, 1.0, 0.43], ["Ga", 0.1667, 0.1667, 0.43], ["Ga", 0.3333, 0.5, 0.43], ["Ga", 0.5, 0.8333, 0.43], ["Ga", 0.5, 0.3333, 0.43], ["Ga", 0.6667, 0.6667, 0.43], ["Ga", 0.8333, 1.0, 0.43], ["Ga", 0.6667, 0.1667, 0.43], ["Ga", 0.8333, 0.5, 0.43], ["Ga", 0.0, 0.8333, 0.43], ["Ga", 1.0, 0.3333, 0.43], ["N", 0.0, 0.5, 0.4164], ["N", 0.1667, 0.8333, 0.4164], ["N", 0.0, 0.0, 0.4164], ["N", 0.1667, 0.3333, 0.4164], ["N", 0.3333, 0.6667, 0.4164], ["N", 0.3333, 0.1667, 0.4164], ["N", 0.5, 0.5, 0.4164], ["N", 0.6667, 0.8333, 0.4164], ["N", 0.5, 0.0, 0.4164], ["N", 0.6667, 0.3333, 0.4164], ["N", 0.8333, 0.6667, 0.4164], ["N", 0.8333, 0.1667, 0.4164], ["Ga", 0.0, 0.5, 0.3749], ["Ga", 0.1667, 0.8333, 0.3749], ["Ga", 0.0, 0.0, 0.3749], ["Ga", 0.1667, 0.3333, 0.3749], ["Ga", 0.3333, 0.6667, 0.3749], ["Ga", 0.3333, 0.1667, 0.3749], ["Ga", 0.5, 0.5, 0.3749], ["Ga", 0.6667, 0.8333, 0.3749], ["Ga", 0.5, 0.0, 0.3749], ["Ga", 0.6667, 0.3333, 0.3749], ["Ga", 0.8333, 0.6667, 0.3749], ["Ga", 0.8333, 0.1667, 0.3749], ["N", 0.1667, 0.6667, 0.3613], ["N", 0.3333, 1.0, 0.3613], ["N", 0.1667, 0.1667, 0.3613], ["N", 0.3333, 0.5, 0.3613], ["N", 0.5, 0.8333, 0.3613], ["N", 0.5, 0.3333, 0.3613], ["N", 0.6667, 0.6667, 0.3613], ["N", 0.8333, 1.0, 0.3613], ["N", 0.6667, 0.1667, 0.3613], ["N", 0.8333, 0.5, 0.3613], ["N", 0.0, 0.8333, 0.3613], ["N", 1.0, 0.3333, 0.3613], ["H", 0.3333, 1.0, 0.3396], ["H", 0.1667, 0.1667, 0.3396], ["H", 0.3333, 0.5, 0.3396], ["H", 0.5, 0.8333, 0.3396], ["H", 0.6667, 0.6667, 0.3396], ["H", 0.6667, 0.1667, 0.3396], ["H", 0.8333, 0.5, 0.3396], ["H", 0.0, 0.8333, 0.3396], ["H", 1.0, 0.3333, 0.3396], ["Ga", 0.9954, 0.5119, 0.0011], ["Ga", 0.1701, 0.8424, 0.0012], ["Ga", 0.9876, 0.9903, 0.9993], ["Ga", 0.1697, 0.3553, 0.0004], ["Ga", 0.3264, 0.6658, 0.9983], ["Ga", 0.3371, 0.1776, 0.9985], ["Ga", 0.5049, 0.5099, 0.0014], ["Ga", 0.6674, 0.8388, 0.9992], ["Ga", 0.4877, 0.9881, 0.0005], ["Ga", 0.6657, 0.3371, 0.9973], ["Ga", 0.8464, 0.6961, 0.9974], ["Ga", 0.8363, 0.1725, 0.0035], ["N", 0.1681, 0.6751, 0.014], ["N", 0.3342, 0.0115, 0.0135], ["N", 0.1619, 0.1735, 0.0091], ["N", 0.3379, 0.5059, 0.0156], ["N", 0.498, 0.8285, 0.0137], ["N", 0.5016, 0.34, 0.013], ["N", 0.6734, 0.677, 0.0129], ["N", 0.8311, 0.0015, 0.015], ["N", 0.6605, 0.1641, 0.0122], ["N", 0.8271, 0.5106, 0.0119], ["N", 0.0109, 0.8416, 0.0167], ["N", 0.0008, 0.3457, 0.0141], ["Ga", 0.1677, 0.6682, 0.0551], ["Ga", 0.333, 0.0015, 0.0551], ["Ga", 0.1657, 0.1671, 0.0535], ["Ga", 0.3343, 0.5011, 0.0558], ["Ga", 0.4998, 0.8317, 0.0549], ["Ga", 0.5005, 0.3342, 0.0545], ["Ga", 0.6686, 0.6687, 0.0545], ["Ga", 0.8328, 0.9988, 0.0556], ["Ga", 0.6647, 0.1662, 0.0544], ["Ga", 0.8315, 0.502, 0.0539], ["Ga", 0.001, 0.8332, 0.0563], ["Ga", 0.001, 0.3356, 0.0555], ["N", 0.0, 0.5, 0.0687], ["N", 0.1667, 0.8333, 0.0687], ["N", 0.0, 0.0, 0.0687], ["N", 0.1667, 0.3333, 0.0687], ["N", 0.3333, 0.6667, 0.0687], ["N", 0.3333, 0.1667, 0.0687], ["N", 0.5, 0.5, 0.0687], ["N", 0.6667, 0.8333, 0.0687], ["N", 0.5, 0.0, 0.0687], ["N", 0.6667, 0.3333, 0.0687], ["N", 0.8333, 0.6667, 0.0687], ["N", 0.8333, 0.1667, 0.0687], ["Ga", 0.0, 0.5, 0.1102], ["Ga", 0.1667, 0.8333, 0.1102], ["Ga", 0.0, 0.0, 0.1102], ["Ga", 0.1667, 0.3333, 0.1102], ["Ga", 0.3333, 0.6667, 0.1102], ["Ga", 0.3333, 0.1667, 0.1102], ["Ga", 0.5, 0.5, 0.1102], ["Ga", 0.6667, 0.8333, 0.1102], ["Ga", 0.5, 0.0, 0.1102], ["Ga", 0.6667, 0.3333, 0.1102], ["Ga", 0.8333, 0.6667, 0.1102], ["Ga", 0.8333, 0.1667, 0.1102], ["N", 0.1667, 0.6667, 0.1238], ["N", 0.3333, 1.0, 0.1238], ["N", 0.1667, 0.1667, 0.1238], ["N", 0.3333, 0.5, 0.1238], ["N", 0.5, 0.8333, 0.1238], ["N", 0.5, 0.3333, 0.1238], ["N", 0.6667, 0.6667, 0.1238], ["N", 0.8333, 1.0, 0.1238], ["N", 0.6667, 0.1667, 0.1238], ["N", 0.8333, 0.5, 0.1238], ["N", 0.0, 0.8333, 0.1238], ["N", 1.0, 0.3333, 0.1238], ["Ga", 0.1667, 0.6667, 0.1653], ["Ga", 0.3333, 1.0, 0.1653], ["Ga", 0.1667, 0.1667, 0.1653], ["Ga", 0.3333, 0.5, 0.1653], ["Ga", 0.5, 0.8333, 0.1653], ["Ga", 0.5, 0.3333, 0.1653], ["Ga", 0.6667, 0.6667, 0.1653], ["Ga", 0.8333, 1.0, 0.1653], ["Ga", 0.6667, 0.1667, 0.1653], ["Ga", 0.8333, 0.5, 0.1653], ["Ga", 0.0, 0.8333, 0.1653], ["Ga", 1.0, 0.3333, 0.1653], ["N", 0.0, 0.5, 0.1789], ["N", 0.1667, 0.8333, 0.1789], ["N", 0.0, 0.0, 0.1789], ["N", 0.1667, 0.3333, 0.1789], ["N", 0.3333, 0.6667, 0.1789], ["N", 0.3333, 0.1667, 0.1789], ["N", 0.5, 0.5, 0.1789], ["N", 0.6667, 0.8333, 0.1789], ["N", 0.5, 0.0, 0.1789], ["N", 0.6667, 0.3333, 0.1789], ["N", 0.8333, 0.6667, 0.1789], ["N", 0.8333, 0.1667, 0.1789], ["Ga", 0.0, 0.5, 0.2204], ["Ga", 0.1667, 0.8333, 0.2204], ["Ga", 0.0, 0.0, 0.2204], ["Ga", 0.1667, 0.3333, 0.2204], ["Ga", 0.3333, 0.6667, 0.2204], ["Ga", 0.3333, 0.1667, 0.2204], ["Ga", 0.5, 0.5, 0.2204], ["Ga", 0.6667, 0.8333, 0.2204], ["Ga", 0.5, 0.0, 0.2204], ["Ga", 0.6667, 0.3333, 0.2204], ["Ga", 0.8333, 0.6667, 0.2204], ["Ga", 0.8333, 0.1667, 0.2204], ["N", 0.1667, 0.6667, 0.234], ["N", 0.3333, 1.0, 0.234], ["N", 0.1667, 0.1667, 0.234], ["N", 0.3333, 0.5, 0.234], ["N", 0.5, 0.8333, 0.234], ["N", 0.5, 0.3333, 0.234], ["N", 0.6667, 0.6667, 0.234], ["N", 0.8333, 1.0, 0.234], ["N", 0.6667, 0.1667, 0.234], ["N", 0.8333, 0.5, 0.234], ["N", 0.0, 0.8333, 0.234], ["N", 1.0, 0.3333, 0.234], ["H", 0.3333, 1.0, 0.2556], ["H", 0.1667, 0.1667, 0.2556], ["H", 0.3333, 0.5, 0.2556], ["H", 0.5, 0.8333, 0.2556], ["H", 0.6667, 0.6667, 0.2556], ["H", 0.6667, 0.1667, 0.2556], ["H", 0.8333, 0.5, 0.2556], ["H", 0.0, 0.8333, 0.2556], ["H", 1.0, 0.3333, 0.2556], ["Si", 0.9615, 0.6351, 0.6486], ["N", 0.904, 0.4991, 0.7184], ["O", 0.3732, 0.9924, 0.9215], ["O", 0.4456, 0.708, 0.6934], ["Si", 0.7009, 0.0032, 0.6466], ["O", 0.1706, 0.7456, 0.8418], ["O", 0.6555, 0.431, 0.847], ["O", 0.8721, 0.1623, 0.9662], ["O", 0.6593, 0.8788, 0.9593], ["O", 0.9934, 0.5013, 0.8736], ["O", 0.7122, 0.9976, 0.6801], ["Hf", 0.5025, 0.128, 0.7475], ["N", 0.2784, 0.7829, 0.786], ["N", 0.2419, 0.5368, 0.965], ["Si", 0.7551, 0.0435, 0.9474], ["O", 0.6409, 0.2802, 0.8925], ["Hf", 0.9866, 0.8375, 0.7062], ["O", 0.3279, 0.6994, 0.6341], ["Si", 0.4581, 0.5683, 0.6899], ["O", 0.8338, 0.0074, 0.922], ["O", 0.5517, 0.9813, 0.6358], ["O", 0.3886, 0.5416, 0.8092], ["O", 0.1162, 0.3471, 0.8748], ["Hf", 0.4918, 0.8259, 0.762], ["O", 0.5584, 0.0252, 0.7803], ["Si", 0.2693, 0.2093, 0.9352], ["N", 0.9547, 0.4805, 0.6377], ["O", 0.906, 0.1347, 0.7186], ["O", 0.5014, 0.5483, 0.9635], ["O", 0.6762, 0.297, 0.632], ["Si", 0.7573, 0.3741, 0.7015], ["O", 0.2167, 0.2912, 0.6276], ["Si", 0.7711, 0.9817, 0.7112], ["O", 0.811, 0.2958, 0.6797], ["Si", 0.0477, 0.583, 0.843], ["Si", 0.9467, 0.6013, 0.7484], ["O", 0.6855, 0.4388, 0.6803], ["O", 0.894, 0.3364, 0.7941], ["O", 0.0253, 0.2293, 0.8245], ["Si", 0.2071, 0.7915, 0.7557], ["O", 0.1759, 0.9865, 0.872], ["O", 0.1679, 0.6557, 0.6903], ["O", 0.0909, 0.4047, 0.7122], ["Si", 0.0281, 0.9109, 0.9438], ["O", 0.1516, 0.3971, 0.78], ["O", 0.4134, 0.7662, 0.8342], ["Si", 0.5001, 0.6977, 0.8204], ["O", 0.9151, 0.7909, 0.8586], ["O", 0.8599, 0.2156, 0.8882], ["O", 0.3363, 0.2056, 0.9045], ["Si", 0.3468, 0.3233, 0.7353], ["O", 0.3468, 0.9697, 0.6716], ["Hf", 0.3454, 0.7842, 0.6701], ["O", 0.6429, 0.0779, 0.9343], ["O", 0.8267, 0.5331, 0.7713], ["Si", 0.0113, 0.9228, 0.8784], ["O", 0.8062, 0.6205, 0.636], ["Si", 0.3086, 0.8173, 0.8209], ["Si", 0.1212, 0.556, 0.9439], ["Si", 0.0424, 0.3614, 0.8056], ["O", 0.8326, 0.8752, 0.71], ["O", 0.1122, 0.084, 0.9412], ["O", 0.3699, 0.1938, 0.9584], ["O", 0.2784, 0.3586, 0.9356], ["Si", 0.085, 0.2144, 0.855], ["O", 0.3942, 0.9891, 0.8228], ["Si", 0.5397, 0.1062, 0.8083], ["O", 0.0014, 0.5516, 0.9636], ["O", 0.8239, 0.1709, 0.6343], ["O", 0.0925, 0.7602, 0.6332], ["O", 0.2362, 0.2276, 0.8523], ["Si", 0.0009, 0.3745, 0.8897], ["O", 0.1524, 0.8765, 0.9574], ["Si", 0.062, 0.2475, 0.7089], ["O", 0.3279, 0.2193, 0.6699], ["Si", 0.2443, 0.3016, 0.6607], ["O", 0.1812, 0.2416, 0.7274], ["O", 0.1228, 0.9802, 0.6829], ["O", 0.4417, 0.462, 0.7157], ["O", 0.1157, 0.6091, 0.7463], ["O", 0.5508, 0.2347, 0.786], ["O", 0.3867, 0.2015, 0.735], ["Hf", 0.7655, 0.3997, 0.8058], ["O", 0.6127, 0.6236, 0.6756], ["Hf", 0.6308, 0.783, 0.9157], ["O", 0.6053, 0.6812, 0.8418], ["O", 0.6543, 0.2562, 0.7234], ["Hf", 0.7269, 0.6305, 0.8607], ["N", 0.6627, 0.2103, 0.8321], ["O", 0.0903, 0.2285, 0.6759], ["O", 0.6441, 0.9337, 0.7333], ["Si", 0.2955, 0.1484, 0.8716], ["O", 0.6875, 0.6587, 0.8996], ["N", 0.901, 0.8495, 0.9681], ["Si", 0.0748, 0.5381, 0.7131], ["O", 0.2337, 0.0426, 0.629], ["O", 0.2066, 0.7085, 0.9279], ["Hf", 0.5471, 0.1863, 0.9286], ["Si", 0.3213, 0.4902, 0.778], ["O", 0.906, 0.5622, 0.8283], ["O", 0.5853, 0.7935, 0.7935], ["Si", 0.8313, 0.0546, 0.8885], ["Si", 0.8178, 0.3177, 0.646], ["O", 0.4369, 0.1806, 0.8576], ["O", 0.05, 0.4278, 0.9215], ["N", 0.0489, 0.7841, 0.7448], ["N", 0.9727, 0.0575, 0.8724], ["O", 0.9881, 0.8618, 0.911], ["Si", 0.6563, 0.5292, 0.6566], ["O", 0.1079, 0.4981, 0.8258], ["O", 0.433, 0.6404, 0.9202], ["O", 0.37, 0.3819, 0.7672], ["O", 0.6779, 0.9169, 0.8826], ["O", 0.5399, 0.4588, 0.6326], ["Si", 0.2638, 0.051, 0.6633], ["Si", 0.3673, 0.5226, 0.9452], ["O", 0.3739, 0.8672, 0.9697], ["O", 0.3315, 0.4651, 0.669], ["O", 0.9431, 0.6858, 0.6796], ["O", 0.3756, 0.6199, 0.7561], ["Si", 0.2851, 0.8638, 0.9418], ["Si", 0.6046, 0.2708, 0.859], ["O", 0.6495, 0.3112, 0.9593], ["O", 0.7317, 0.891, 0.6314], ["O", 0.3516, 0.9042, 0.7378]]}, "definitions": "The barrier for holes is the channel's valence edge less the insulator's, and that for electrons is the insulator's conduction edge less the channel's. By our own rule, the glass's valence edge passes over one filled level for every 20 anions, which in oxides usually puts it 0.2 to 0.7 eV under the highest, and with nitrogen can put it further. Its conduction edge passes over up to as many empty levels that are spread over fewer than ten atoms.", "run_times": ["r²SCAN and HSE06 on the channel's crystal (4 atoms): 11 s on 16 vCPUs (Intel Xeon).", "melt, quench and vibrations of the glass with PET-MAD, 6 runs (116 atoms): 3,209 to 3,481 s each on 4 vCPUs (AMD EPYC).", "r²SCAN relaxation of the glass in the DFT code, 6 runs (116 atoms): 228 to 942 s each on 16 vCPUs (AMD EPYC, Intel Xeon).", "levels of the glass in the DFT code, once with HSE06 and twice with dielectric-dependent PBE0, 6 runs (116 atoms): 462 to 1,252 s each on 16 vCPUs (AMD EPYC, Intel Xeon).", "melt and quench of the insulator on the channel with PET-MAD, 10 runs (293 atoms): 1,314 to 7,135 s each on 16 vCPUs (AMD EPYC, Intel Xeon).", "r²SCAN relaxation of the stack in the DFT code, 10 runs (383 atoms): 347 to 635 s each on 16 vCPUs (AMD EPYC, Intel Xeon)."]}